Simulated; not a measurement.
{"formula": "Sn(SeO3)2", "space_group": "Pa-3", "property": "Bader charges", "method": {"name": "r²SCAN, with Bader's analysis of the density", "program": "our DFT code", "known_error": "In our tests on over 100 crystals, our DFT code's and VASP's mean charges of an element differed by 0.01 e in the median, and by about 0.3 e at most, in perchlorates, where our DFT code's match a calculation with all the electrons."}, "notes": ["A Bader charge is not an oxidation state: in a salt it's usually smaller, and in an alloy it also counts how the atoms share the space.", "Our own script averages the atoms' charges, and gives any maximum of the density on a bond between two like atoms of a non-metal or metalloid to those atoms.", "The values leave out spin–orbit coupling.", "The remaining notes are on the crystal's structure and ground state.", "The gap in r²SCAN is typically 20 to 30% too narrow, by our tests."], "values": {"mean_charges_e": {"Sn": 2.66, "Se": 2.13, "O": -1.15}, "mean_basin_volumes_Å3": {"Sn": 9.7, "Se": 16.9, "O": 15.9}}, "structure": {"cell": {"a": 8.226}, "sites": [["Sn", "4a", 0, 0, 0], ["Se", "8c", 0.3332, 0.3332, 0.3332], ["O", "24d", 0.0332, 0.7446, 0.465]], "relaxed_in": "r²SCAN", "starting_structure": "a calculated one from the Materials Project"}, "ground_state": {"method": "r²SCAN", "program": "our DFT code", "energy_above_hull_meV_per_atom": 0, "magnetic_order": "none"}, "run_times": {"this_property": ["Our DFT code, r²SCAN single point with Bader charges (36 atoms, 5×5×5 k-mesh): 14 s on 16 vCPUs (AMD EPYC)."]}}